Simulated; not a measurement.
{"formula": "Si", "crystal": "Si", "space_group": "Fd-3m", "property": "how much a point defect lowers the lattice thermal conductivity", "of": {"defect": "H between the atoms", "charge": -1, "unpaired_electrons": 0, "masses_amu": {"H": 1.0}, "1e20_per_cm3_as_percent_of_the_atoms": 0.2}, "series": ["Defects between the atoms in Si, at a charge of −1, as scatterers of heat", "H between the atoms in Si, at each charge, as a scatterer of heat", "H between the atoms in different crystals, at a charge of −1, as a scatterer of heat"], "method": {"programs": "VASP 6.6.1 for the forces, phono3py 4.13 for three-phonon scattering and the Boltzmann equation, FourPhonon 1.3 for four-phonon scattering, and our own scripts for the sum over the three lowest branches, isotope scattering (by Tamura's formula), relaxations, force constants and T-matrix", "steps": ["The defect's spin and starting structure were taken from a separate search of ours in VASP, among several structures. By that search's energies in r²SCAN, set against HSE06's band edges, this is its stable charge for Fermi levels from 0.84 to 1.14 eV above the valence-band top, in a gap of 1.14 eV.", "It was relaxed in r²SCAN in supercells of 64 and 216 sites, and from r²SCAN's structure in HSE06 and in PBEsol in 64, each at that method's own lattice constants, in a uniform background charge. Since one k-point can distort a defect in the small supercell, r²SCAN relaxed it there with 4 symmetric ones, and the force that one alone then leaves was taken out of the other two methods' relaxations. Its distances and stretching constants are given for the large supercell in r²SCAN, and for the small one in the other two.", "In each of those, force constants were calculated for the guest and its first neighbours, and for any far-moved or spin-bearing atoms and their neighbours, by moves of ±0.02 Å, with symmetry used for equivalent atoms. In r²SCAN's small supercell that was done for the nearest 13 atoms, out to about the second neighbours, and every method takes the outer ones' part from there. HSE06 and PBEsol take the change from the small supercell to the large one from r²SCAN. Further out, to about 11 Å, the change in the force constants comes from the defect's strain and the pure crystal's third-order constants.", "Each phonon's rate of scattering is the T-matrix's, which holds to all orders for one defect in an endless crystal (after Mingo and others, 2010). It's averaged over the defect's orientations, multiplied by the concentration, and added to the phonon's other rates. A rate that is given for a frequency is a weighted mean over the phonons within about 12% of it, each scaled to it as the fourth power (or within about 20% and as the square, for the pure crystal's). So near a sharp resonance it can be far from the rate at that very frequency. Mass and bonds interfere, so their separate parts don't add up to the whole. A resonance here is a frequency at which one scattering channel's phase shift rises through an odd multiple of π/2, where that channel scatters as strongly as it can. It may be sharp or very broad, and is counted only if the shift goes on by at least 0.1π before it falls back. The shifts are found with the crystal's spectrum smoothed over about 0.2% of its highest frequency, so a resonance that needs a sharper feature of that spectrum, such as a flat band's edge, isn't counted. In 200 tests on coarser grids of frequencies and wavevectors, 96% gave the same result within 3%. In the others the lowest resonance moved by up to 60%, or was found on only one grid.", "The pure crystal was relaxed in each method, at 0 K and with no thermal expansion. HSE06's was relaxed in r²SCAN with the hybrid's change in the forces and stress added, as found in a supercell of 64 atoms.", "Its harmonic force constants come from moving each atom by ±0.02 Å, in r²SCAN in a supercell of 216 atoms. HSE06's and PBEsol's are those, plus the method's own difference from r²SCAN in 64 atoms. Each supercell has one k-point, away from Γ, and a cutoff of 420 eV.", "Its third- and fourth-order constants were fitted to the forces in small, randomly shaken supercells, in r²SCAN and in PBEsol. HSE06 has no fit of its own. It takes r²SCAN's, with the third order multiplied by 1.02, the ratio of the two methods' cubic forces in one shaken supercell.", "The conductivity is the lattice's alone, with three-phonon, four-phonon and natural isotope scattering, and is a mean over directions unless one is named. Relaxation times were summed over a mesh of 29,791 wavevectors, except in the three lowest branches, which our own script summed over 6,000 distinct ones that crowd towards Γ. There the three- and four-phonon rates are interpolated, with the three-phonon ones near Γ calculated on meshes two and four times as fine. For longer waves than were calculated, both are taken to fall as the square of the frequency. What the full solution of the Boltzmann equation adds to the relaxation times' result was taken from a mesh of 9,261 wavevectors, and the tunnelling between branches was added."], "known_error": "This method missed our pass mark against measurements at 300 K. For 11 impurities that give few free carriers, r²SCAN's added thermal resistivity is typically off by a factor of 1.6, either way, where the mark was 1.5. The worst three are off by 2.5 to 3, and the conductivity itself typically by 22%. Of 21 pairs of their samples that differ clearly, 15 are in the right order. A twelfth impurity gave no result. No interstitial is in that check. It's much worse for dopants that give free carriers. For five in Si, 3C-SiC and GaN, the measured added resistivity is typically four times r²SCAN's, and can be far more, probably because the carriers' own scattering is left out. So these values aren't those of a crystal with that many free carriers. The change in the force constants is cut off beyond the nearest atoms, in every method alike. Against r²SCAN's own forces for a frozen sound wave, on ten dopants, that put the bonds' part of the scattering off by about 10% in the middle of the acoustic band, and by a typical factor of 1.5 (2.7 at worst) at the lowest frequencies tested, either way. Against published calculations of 12 defects, r²SCAN's added resistivity is within 40% for nine. For three shallow dopants it's about two to four times smaller than theirs, which we haven't explained."}, "results": {"r²SCAN": {"mean_conductivity_at_300_K_without_free_carriers_W_per_m_K": {"pure": 159, "1e17 per cm³": 159, "1e18 per cm³": 158, "1e19 per cm³": 151, "1e20 per cm³": 119, "1e21 per cm³": 64.8}, "defects_per_cm3_that_lower_it_by": {"a tenth": 2.4e+19, "half": 5.2e+20}, "with_1e20_defects_per_cm3": {"fall_at_300_K_percent": 25, "added_thermal_resistivity_at_300_K_m_K_per_kW": 2.1, "conductivity_at_300_K_with_part_of_the_scattering_W_per_m_K": {"the change of the bonds alone, as if the guest had no mass": 119}, "other_conductivities_W_per_m_K": {"at 200 K": {"pure": 285, "with_defects": 194}, "at 400 K": {"pure": 110, "with_defects": 87.3}, "at 600 K": {"pure": 67.1, "with_defects": 56.9}, "with boundaries that limit free paths to 20 nm, at 300 K": {"pure": 17.9, "with_defects": 15.3}, "with boundaries that limit free paths to 100 nm, at 300 K": {"pure": 46.2, "with_defects": 33.6}, "with boundaries that limit free paths to 1000 nm, at 300 K": {"pure": 95.0, "with_defects": 64.0}}, "below_which_half_of_the_heat_is_carried_by_relaxation_times_at_300_K": {"frequency_THz": {"pure": 3.1}, "free_path_nm": {"pure": 370}}, "mean_scattering_rates_of_phonons_at_300_K_per_ns": {"1 THz": {"by_the_defects": 0.02, "by_their_bonds_alone": 0.02, "in_the_pure_crystal": 0.95}, "1.5 THz": {"by_the_defects": 0.11, "by_their_bonds_alone": 0.11, "in_the_pure_crystal": 2.5}, "2 THz": {"by_the_defects": 0.42, "by_their_bonds_alone": 0.41, "in_the_pure_crystal": 5.5}, "3 THz": {"by_the_defects": 8.6, "by_their_bonds_alone": 8.3, "in_the_pure_crystal": 14}, "4 THz": {"by_the_defects": 87, "by_their_bonds_alone": 85, "in_the_pure_crystal": 41}, "6 THz": {"by_the_defects": 45, "by_their_bonds_alone": 45, "in_the_pure_crystal": 53}}}, "lowest_resonance": "none up to 8 THz, below which over 90% of the pure crystal's heat is carried", "the_guest's_neighbours": [{"to": "1 Si", "distance_Å": 1.71, "stretching_constant_eV_per_Å2": 1.8}, {"to": "3 Si", "distance_Å": 2.48, "stretching_constant_eV_per_Å2": -0.7}, {"to": "3 Si", "distance_Å": 2.61, "stretching_constant_eV_per_Å2": 0.9}, {"to": "3 Si", "distance_Å": 2.91, "stretching_constant_eV_per_Å2": 0.1}], "principal_stiffnesses_against_moving_that_atom_alone_eV_per_Å2": {"H": [1.9, 1.9, 4.1]}}, "HSE06": {"mean_conductivity_at_300_K_without_free_carriers_W_per_m_K": {"pure": 167, "1e17 per cm³": 167, "1e18 per cm³": 166, "1e19 per cm³": 158, "1e20 per cm³": 123, "1e21 per cm³": 68.6}, "defects_per_cm3_that_lower_it_by": {"a tenth": 2.2e+19, "half": 5.2e+20}, "with_1e20_defects_per_cm3": {"fall_at_300_K_percent": 26, "added_thermal_resistivity_at_300_K_m_K_per_kW": 2.1, "conductivity_at_300_K_with_part_of_the_scattering_W_per_m_K": {"the change of the bonds alone, as if the guest had no mass": 124}, "other_conductivities_W_per_m_K": {"at 200 K": {"pure": 302, "with_defects": 203}, "at 400 K": {"pure": 116, "with_defects": 90.7}, "at 600 K": {"pure": 70.9, "with_defects": 59.4}, "with boundaries that limit free paths to 20 nm, at 300 K": {"pure": 18.1, "with_defects": 15.3}, "with boundaries that limit free paths to 100 nm, at 300 K": {"pure": 46.6, "with_defects": 33.5}, "with boundaries that limit free paths to 1000 nm, at 300 K": {"pure": 97.0, "with_defects": 63.7}}, "below_which_half_of_the_heat_is_carried_by_relaxation_times_at_300_K": {"frequency_THz": {"pure": 3.0}, "free_path_nm": {"pure": 440}}, "mean_scattering_rates_of_phonons_at_300_K_per_ns": {"1 THz": {"by_the_defects": 0.018, "by_their_bonds_alone": 0.018, "in_the_pure_crystal": 0.88}, "1.5 THz": {"by_the_defects": 0.1, "by_their_bonds_alone": 0.1, "in_the_pure_crystal": 2.3}, "2 THz": {"by_the_defects": 0.39, "by_their_bonds_alone": 0.38, "in_the_pure_crystal": 5.0}, "3 THz": {"by_the_defects": 17, "by_their_bonds_alone": 17, "in_the_pure_crystal": 13}, "4 THz": {"by_the_defects": 85, "by_their_bonds_alone": 84, "in_the_pure_crystal": 39}, "6 THz": {"by_the_defects": 49, "by_their_bonds_alone": 48, "in_the_pure_crystal": 56}}}, "lowest_resonance": {"frequency_THz": 3.4}, "the_guest's_neighbours": [{"to": "1 Si", "distance_Å": 1.73, "stretching_constant_eV_per_Å2": 1.3}, {"to": "3 Si", "distance_Å": 2.45, "stretching_constant_eV_per_Å2": -0.6}, {"to": "3 Si", "distance_Å": 2.62, "stretching_constant_eV_per_Å2": 0.8}, {"to": "3 Si", "distance_Å": 2.88, "stretching_constant_eV_per_Å2": 0.1}], "principal_stiffnesses_against_moving_that_atom_alone_eV_per_Å2": {"H": [2.1, 2.1, 3.8]}}, "PBEsol": {"mean_conductivity_at_300_K_without_free_carriers_W_per_m_K": {"pure": 127, "1e17 per cm³": 127, "1e18 per cm³": 126, "1e19 per cm³": 120, "1e20 per cm³": 95.0, "1e21 per cm³": 53.5}, "defects_per_cm3_that_lower_it_by": {"a tenth": 2.1e+19, "half": 5.7e+20}, "with_1e20_defects_per_cm3": {"fall_at_300_K_percent": 25, "added_thermal_resistivity_at_300_K_m_K_per_kW": 2.7, "conductivity_at_300_K_with_part_of_the_scattering_W_per_m_K": {"the change of the bonds alone, as if the guest had no mass": 95.2}, "other_conductivities_W_per_m_K": {"at 200 K": {"pure": 231, "with_defects": 156}, "at 400 K": {"pure": 87.3, "with_defects": 69.0}, "at 600 K": {"pure": 52.9, "with_defects": 44.8}, "with boundaries that limit free paths to 20 nm, at 300 K": {"pure": 15.3, "with_defects": 13.0}, "with boundaries that limit free paths to 100 nm, at 300 K": {"pure": 36.2, "with_defects": 26.6}, "with boundaries that limit free paths to 1000 nm, at 300 K": {"pure": 73.1, "with_defects": 49.3}}, "below_which_half_of_the_heat_is_carried_by_relaxation_times_at_300_K": {"frequency_THz": {"pure": 2.6}, "free_path_nm": {"pure": 540}}, "mean_scattering_rates_of_phonons_at_300_K_per_ns": {"1 THz": {"by_the_defects": 0.032, "by_their_bonds_alone": 0.032, "in_the_pure_crystal": 1.1}, "1.5 THz": {"by_the_defects": 0.19, "by_their_bonds_alone": 0.19, "in_the_pure_crystal": 2.8}, "2 THz": {"by_the_defects": 0.87, "by_their_bonds_alone": 0.86, "in_the_pure_crystal": 6.3}, "3 THz": {"by_the_defects": 110, "by_their_bonds_alone": 110, "in_the_pure_crystal": 21}, "4 THz": {"by_the_defects": 67, "by_their_bonds_alone": 67, "in_the_pure_crystal": 66}, "6 THz": {"by_the_defects": 51, "by_their_bonds_alone": 51, "in_the_pure_crystal": 84}}}, "lowest_resonance": {"frequency_THz": 2.9}, "the_guest's_neighbours": [{"to": "1 Si", "distance_Å": 1.79, "stretching_constant_eV_per_Å2": 0.7}, {"to": "3 Si", "distance_Å": 2.44, "stretching_constant_eV_per_Å2": -0.6}, {"to": "3 Si", "distance_Å": 2.63, "stretching_constant_eV_per_Å2": 0.7}, {"to": "3 Si", "distance_Å": 2.87, "stretching_constant_eV_per_Å2": 0.2}], "principal_stiffnesses_against_moving_that_atom_alone_eV_per_Å2": {"H": [1.5, 1.5, 2.7]}}}, "agreement": "At 300 K, 1e20 of these defects per cm³ lower the mean conductivity by 25% in r²SCAN, 26% in HSE06 and 25% in PBEsol. So the methods roughly agree on the added resistivity, whose largest value is 1.25 times the smallest. The lowest resonance is at 3.4 THz in HSE06 and 2.9 THz in PBEsol, but r²SCAN has none in the range that was searched.", "structure": {"host": {"cell_in_Å": {"r²SCAN": {"a": 5.44}, "HSE06": {"a": 5.432}, "PBEsol": {"a": 5.436}}, "sites_in_r²SCAN": [["Si", "8a", 0.125, 0.125, 0.125]], "origin_choice": 2, "starting_structure": "a measured one from the Crystallography Open Database"}, "the_guest's_place_in_r²SCAN_as_fractions_of_the_cell": [0.66, 0.16, 0.16], "nearby_atoms_in_r²SCAN_in_Å_from_the_guest_with_x_along_a_and_y_in_the_plane_of_a_and_b": [["H", 0.0, 0.0, 0.0], ["Si", 0.99, 0.99, 0.99], ["Si", 1.18, -1.54, -1.54], ["Si", -1.54, -1.54, 1.18], ["Si", -1.54, 1.18, -1.54], ["Si", 2.59, -0.22, -0.22], ["Si", -0.21, -0.22, 2.59], ["Si", -0.21, 2.59, -0.22], ["Si", -0.18, -2.9, -0.18], ["Si", -0.18, -0.18, -2.9], ["Si", -2.9, -0.18, -0.18]]}, "notes": {"on all the methods": ["These values are for this defect alone, spread at random, with no clusters or precipitates. The higher concentrations may be far more than the crystal can dissolve.", "A charged defect comes with free carriers or with other defects that balance its charge, and their own scattering is left out, as is any heat that carriers conduct. For a shallow dopant, the free carriers can scatter more than the dopant does.", "Spin–orbit coupling is left out.", "In r²SCAN, the added resistivity at 1e20 per cm³ changes by 1.8% without the finest mesh of wavevectors, by relaxation times, and by 0.47% if the second neighbours' own force constants come from the strain alone.", "In the small supercell, one k-point leaves a force of up to 0.24 eV/Å in r²SCAN on the structure that was relaxed with several. So the defect feels its periodic images strongly there, and the other methods' differences from r²SCAN are less sure.", "The pure crystal's own force constants and scattering rates were calculated once beforehand, in 83 core-hours, which the runs below leave out.", "VASP prints its BRMIX warning once in a charged cell's first, rough run, since that starts from neutral atoms' density. That one is harmless."], "on r²SCAN": ["Left free, it lost some of the symmetry of r²SCAN's structure in the small supercell, but gained only 2 meV by that. The single k-point lacks that symmetry too and is the likely cause, so it was relaxed again with the symmetry held, and that is the structure used."], "on HSE06": ["Left free, it lost some of the symmetry of r²SCAN's structure in the small supercell, but gained under 1 meV by that. The single k-point lacks that symmetry too and is the likely cause, so it was relaxed again with the symmetry held, and that is the structure used."], "on PBEsol": ["Left free, it lost some of the symmetry of r²SCAN's structure in the small supercell, but gained under 1 meV by that. The single k-point lacks that symmetry too and is the likely cause, so it was relaxed again with the symmetry held, and that is the structure used."]}, "run_times": ["r²SCAN relaxation in VASP, 3 runs (65 to 217 atoms): 422 to 732 s each on 32 vCPUs (AMD EPYC, Intel Xeon).", "r²SCAN relaxation in VASP (65 atoms): 43 s on 16 vCPUs (AMD EPYC).", "r²SCAN force constants in VASP (65 atoms): 737 s on 16 vCPUs (AMD EPYC).", "the change in the force constants, and the supercell's stability, 4 runs: 2 s each on 4 vCPUs (AMD EPYC).", "r²SCAN force constants in VASP, 5 runs (217 atoms): 883 to 1,705 s each on 32 vCPUs (AMD EPYC, Intel Xeon).", "the T-matrix, and the Boltzmann equation in phono3py, 3 runs: 262 to 376 s each on 16 vCPUs (AMD EPYC, Intel Xeon).", "the scattering's phase shifts, for any resonances, 3 runs: 67 to 83 s each on 16 vCPUs (AMD EPYC).", "HSE06 relaxation in VASP, 2 runs (65 atoms): 205 to 252 s each on 16 vCPUs (AMD EPYC, Intel Xeon).", "HSE06 force constants in VASP, 2 runs (65 atoms): 471 to 1,788 s each on 16 vCPUs (AMD EPYC, Intel Xeon).", "PBEsol relaxation in VASP, 2 runs (65 atoms): 45 to 65 s each on 16 vCPUs (AMD EPYC, Intel Xeon).", "PBEsol force constants in VASP (65 atoms): 406 s on 16 vCPUs (AMD EPYC)."]}